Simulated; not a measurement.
{"material": "amorphous Mg₀.₉P₀.₁O₁.₁₅ on Si", "family": "amorphous insulators on silicon, germanium and other cubic channels", "design": {"channel": "Si", "host": "Mg", "guest": "P", "share": 0.1, "nitrogen": 0}, "what": "band alignment of amorphous Mg₀.₉P₀.₁O₁.₁₅ and Si(001), as the mean of 10 stacks", "method": "A stack is periodic, with two abrupt interfaces on Si(001), and has no native oxide, interlayer, hydrogen or fixed charge. The insulator has just enough extra anions to take the electrons of the faces' cut bonds. The insulator was melted and quenched between the faces by the learned potential PET-MAD, with every mass set to 25 u, under restraints that keep the channel whole, its back bonds free of anions, the anions apart and the film unpolarised. Then r²SCAN relaxed it for up to about eight steps at one k-point, with the channel's inner planes held, and lined up the two sides by the potentials at their atoms. The insulator's edges are medians over 6 cells of the glass alone, which PET-MAD quenched and r²SCAN relaxed. They are from PBE0 with 1/ε∞ of exact exchange, in one snapshot of PET-MAD's zero-point and 300 K vibrations. The channel's edges are HSE06's at r²SCAN's lattice, with the valence edge raised as spin–orbit coupling raises r²SCAN's. The code is our DFT code, but for the channel's lattice and spin–orbit shift and the glass's ε∞, which are VASP's. The optical permittivity is from r²SCAN in VASP.", "check_against_measurements": {"summary": "This method failed its check, against internal photoemission from one group on 12 channels and photoemission from seven groups on silicon. Between channels, a change in the insulator's conduction edge over the channel's valence edge was 0.68 eV off (root mean square), where 0.5 was allowed and predicting no change gives 0.70. A change of insulator was 0.69 eV off for electrons, against 0.64, and 0.87 for holes, against 0.92. Without silica, both were about twice as far off as predicting no change. Against internal photoemission, the conduction edges of insulators other than silica lay 0.5 eV too low on silicon, on average, and 0.5 eV too high on germanium. Barriers for holes were 0.7 eV too high on average, and Al₂O₃'s and HfO₂'s on silicon 0.9 to 2.3 eV too high. Nine of the alloy channels weren't compared, SiGe among them. The channel's gap, which the barrier for electrons subtracts, is unchecked, as are the density, the permittivity and the bonds.", "properties": {}}, "caveats": ["The potential feels no long-range field, and it sets where the ions near the interface end up, and so the interface's dipole. Melting eight pairs again in r²SCAN moved their mean barriers by up to 0.7 eV, and the standard errors leave that out.", "A stack has a gap if r²SCAN gives it over 0.3 eV at its one k-point. The others are averaged in, and the mean is unsound if they are the majority.", "By our own rule, a cell is partly crystallised if its cations' strongest Bragg peak is over half a perfect crystal's. Glassy ones have 0.15 to 0.4 of it, and some lie between.", "The hybrid's gaps of these glasses can miss those of real films by about 2 eV either way. Silica's is 9.9 eV against a measured 8.9 (Afanas'ev and Stesmans, 2000)."], "against_photoemission": "This very pair wasn't compared. In the check's MgO on Si, the insulator's conduction edge over the channel's valence edge is 0.80 eV below one group's measured value, and the barrier for holes is 0.31 eV above what follows from that group's gap of the insulator. This design may miss by another amount.", "percent_of_stacks_with_a_gap": 60.0, "channel_gap_ev": 1.117, "values": {"electron_barrier_ev": 1.872, "hole_barrier_ev": 3.289, "insulator_gap_ev": 6.278, "density_g_cm3": 2.793, "optical_permittivity": 2.703}, "standard_errors_of_sampling": {"electron_barrier_ev": 0.13, "hole_barrier_ev": 0.153, "insulator_gap_ev": 0.11, "density_g_cm3": 0.024, "optical_permittivity": 0.012}, "standard_deviation_between_stacks_ev": 0.393, "with_the_glass_edges_from": {"r2scan": {"electron_barrier_ev": 1.13, "hole_barrier_ev": 1.394}, "hse06": {"electron_barrier_ev": 1.324, "hole_barrier_ev": 2.205}, "dielectric_dependent_pbe0_at_rest": {"electron_barrier_ev": 1.996, "hole_barrier_ev": 3.413}}, "partly_crystallised_but_counted_with_the_rest": {"stacks": "0 of 10", "cells_of_the_glass": "0 of 6"}, "definitions": "The barrier for holes is the channel's valence edge less the insulator's, and that for electrons is the insulator's conduction edge less the channel's. By our own rule, the glass's valence edge passes over one filled level for every 20 anions, which in oxides usually puts it 0.2 to 0.7 eV under the highest, and with nitrogen can put it further. Its conduction edge passes over up to as many empty levels that are spread over fewer than ten atoms.", "run_times": ["r²SCAN and HSE06 on the channel's crystal in our DFT code (8 atoms): 26 s on 16 vCPUs (Intel Xeon).", "melt, quench and vibrations of the glass with PET-MAD, 6 runs (129 atoms): 1,423 to 2,950 s each on 4 vCPUs (AMD EPYC, Intel Xeon).", "r²SCAN relaxation of the glass in our DFT code, 6 runs (129 atoms): 160 to 413 s each on 16 vCPUs (Intel Xeon).", "levels of the glass in our DFT code, once with HSE06 and twice with dielectric-dependent PBE0, 6 runs (129 atoms): 601 to 779 s each on 16 vCPUs (Intel Xeon).", "melt and quench of the insulator on the channel with PET-MAD, 10 runs (243 atoms): 564 to 1,978 s each on 16 vCPUs (AMD EPYC, Intel Xeon).", "r²SCAN relaxation of the stack in our DFT code, 10 runs (243 atoms): 98 to 463 s each on 16 vCPUs (AMD EPYC, Intel Xeon)."]}